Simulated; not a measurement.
{"formula": "Na2AgSb", "space_group": "Cmcm", "property": "Seebeck coefficient against doping and temperature", "of": {"carriers": "holes"}, "method": {"name": "Boltzmann equation at a constant relaxation time, on r²SCAN's bands with spin–orbit coupling and without rVV10", "program": "The DFT code and BoltzTraP2 26.3.1", "known_error": "In our tests on 18 doped crystals with gaps under 1 eV in r²SCAN, it missed 76 measured coefficients by 24 μV/K in the median, and nine in ten by under 100."}, "notes": ["BoltzTraP2 interpolated the bands from 327 k-points that symmetry leaves distinct, and misses further points near the edges by about 1 meV.", "Each mass is that of one parabolic band with as many holes and the same conductivity or Seebeck coefficient. Those are of the holes alone, and count the undoped crystal's own among them.", "The values without an axis are for grains of all orientations side by side.", "While one sign of carrier conducts, the coefficient depends on how the relaxation time changes with energy, and not on its length. The second set of values has scattering in proportion to the density of states, which in doped crystals missed measurements by more, nearly always falling short, and sometimes had the wrong sign.", "Doping only moves the Fermi level in the static crystal's bands, which is crude at 10²¹ per cm³. Phonon drag and polarons are left out, and whether the crystal can be so doped or so heated isn't calculated.", "The remaining notes are on the crystal's structure and ground state.", "Without spin–orbit coupling, a narrow gap in r²SCAN+rVV10 of a compound of Sb, Te, Hg or Tl can be too wide as well as too narrow."], "caution": "Some of these results are doubtful; see the notes after them.", "structure": {"cell": {"a": 9.162, "b": 7.866, "c": 5.701}, "sites": [["Na", "8g", 0.1776, 0.3509, 0.25], ["Ag", "4a", 0, 0, 0], ["Sb", "4c", 0, 0.7084, 0.25]], "relaxed_in": "r²SCAN+rVV10", "starting_structure": "a measured one from the Crystallography Open Database"}, "values": {"net_doping_per_cm3": [1e+18, 1e+19, 1e+20, 1e+21], "seebeck_coefficient_microvolt_per_K": {"300 K": [443, 256, 130, 63], "600 K": [606, 411, 239, 124], "900 K": [285, 500, 319, 165]}, "seebeck_coefficient_with_scattering_by_density_of_states_microvolt_per_K": {"300 K": [357, 168, 31, 6], "600 K": [474, 279, 108, 27], "900 K": [29, 350, 179, 58]}, "seebeck_coefficient_by_axis_microvolt_per_K": {"a": {"300 K": [425, 235, 92, 28], "600 K": [545, 350, 174, 68], "900 K": [282, 427, 246, 111]}, "b": {"300 K": [426, 237, 124, 172], "600 K": [698, 509, 358, 233], "900 K": [143, 616, 442, 248]}, "c": {"300 K": [464, 279, 155, 49], "600 K": [623, 428, 247, 97], "900 K": [345, 492, 306, 135]}}, "conductivity_over_relaxation_time_1e18_per_ohm_m_s": {"300 K": [0.052, 0.51, 4.3, 30], "600 K": [0.04, 0.4, 3.7, 28], "900 K": [0.056, 0.32, 3.1, 26]}, "conductivity_over_relaxation_time_by_axis_1e18_per_ohm_m_s": {"a": {"300 K": [0.07, 0.66, 4.6, 13], "600 K": [0.039, 0.38, 3.1, 12], "900 K": [0.037, 0.23, 2.0, 11]}, "b": {"300 K": [0.014, 0.13, 0.89, 12], "600 K": [0.012, 0.12, 1.2, 20], "900 K": [0.038, 0.18, 1.8, 23]}, "c": {"300 K": [0.074, 0.73, 7.4, 63], "600 K": [0.069, 0.69, 6.8, 53], "900 K": [0.092, 0.57, 5.5, 44]}}, "undoped_seebeck_coefficient_microvolt_per_K": {"600 K": -197, "900 K": -200}, "undoped_seebeck_coefficient_with_scattering_by_density_of_states_microvolt_per_K": {"600 K": -339, "900 K": -340}, "undoped_seebeck_coefficient_by_axis_microvolt_per_K": {"a": {"600 K": 3, "900 K": -163}, "b": {"600 K": -628, "900 K": -343}, "c": {"600 K": -36, "900 K": -131}}, "undoped_conductivity_over_relaxation_time_1e18_per_ohm_m_s": {"600 K": 0.0016, "900 K": 0.053}, "undoped_conductivity_over_relaxation_time_by_axis_1e18_per_ohm_m_s": {"a": {"600 K": 0.0012, "900 K": 0.033}, "b": {"600 K": 0.0014, "900 K": 0.048}, "c": {"600 K": 0.0023, "900 K": 0.079}}, "undoped_carriers_of_each_sign_per_cm3": {"600 K": 1.5e+16, "900 K": 5.4e+17}, "fermi_level_below_the_valence_band_top_eV": {"300 K": [-0.06, 0.0, 0.09, 0.26], "600 K": [-0.21, -0.09, 0.05, 0.23], "900 K": [-0.38, -0.21, -0.03, 0.19]}, "conductivity_mass_in_electron_masses": {"300 K": [0.54, 0.55, 0.66, 0.96], "600 K": [0.7, 0.71, 0.77, 0.99], "900 K": [0.87, 0.88, 0.91, 1.1]}, "seebeck_mass_in_electron_masses": {"300 K": [0.68, 0.71, 1.1, 2.1], "600 K": [1.2, 1.2, 1.4, 2.4], "900 K": [1.7, 1.7, 1.8, 2.4]}, "highest_power_factor_over_relaxation_time_1e10_W_per_m_K2_s": {"300 K": 12, "600 K": 44, "900 K": 72}, "doping_at_that_power_factor_per_cm3": {"300 K": 1e+21, "600 K": 1e+21, "900 K": 1e+21}, "seebeck_coefficient_at_that_power_factor_microvolt_per_K": {"300 K": 63, "600 K": 124, "900 K": 165}, "with_a_coefficient_of_at_least_100_microvolt_per_K": {"highest_power_factor_over_relaxation_time_1e10_W_per_m_K2_s": {"300 K": 9.1}, "doping_at_that_power_factor_per_cm3": {"300 K": 2e+20}, "seebeck_coefficient_at_that_power_factor_microvolt_per_K": {"300 K": 100}}, "gap_of_these_bands_eV": 0.82}, "ground_state": {"method": "r²SCAN+rVV10", "program": "dft", "energy_above_hull_meV_per_atom": 0, "magnetic_order": "none"}, "notes_on_the_results": {"notes": ["The undoped crystal's own electrons and holes change the coefficient by 10 μV/K or more up to 10¹⁸ per cm³ at 900 K, and the second set's often at heavier doping and lower temperature too. Those values hang on the gap, and on giving electrons and holes the same relaxation time. r²SCAN usually makes a gap too narrow. HSE06 gives these bands a gap of 0.99 eV.", "The bands have a gap of 0.82 eV, against a gap of 0.86 eV without spin–orbit coupling.", "Within 0.3 eV of their top, the valence bands have maxima at the zone-boundary point k = (1, 0, 0) (one valley) and at the zone-boundary point k = (0.5, 0.5, 0.5) (2 valleys, shared by 2 bands, 0.29 eV lower). Here k is in the reciprocal axes of the conventional cell. Valleys with a barrier of under 15 meV between them count as one.", "The undoped values hang on the gap, and the coefficient above all on the assumption that electrons and holes have the same relaxation time. At 600 K they hold only for a perfect crystal, since a real one's defects can outnumber so few carriers. At 300 K the gap is too wide for the sums to give them.", "The highest power factor is sought among the dopings of 10¹⁷ to 10²¹ per cm³ that give the coefficient the carriers' own sign, and leave the Fermi level within 0.5 eV of the gap. At 300, 600 and 900 K it is still rising at one of those limits. At 300 K its coefficient is under 100 μV/K in size, so the carriers' own conduction of heat would leave a poor thermoelectric.", "The remaining notes are on the crystal's structure and ground state.", "Learned potentials relaxed some other structures of this formula and put them higher, and DFT didn't calculate them, so one may still be lower."]}, "run_times": {"this_property": ["r²SCAN single point, 2 runs (8 atoms): 4 s (48 k-points) and 9 s (180 k-points) on 4 vCPUs (AMD EPYC).", "r²SCAN single point with band energies, 2 runs (8 atoms, 120 k-points): 14 s (bands at 53 k-points) and 17 s (bands at 118 k-points) on 4 vCPUs (AMD EPYC).", "r²SCAN+SOC single point with band energies, 4 runs (8 atoms, 96 k-points): from 7 s (bands at 15 k-points) to 23 s (bands at 162 k-points) on 16 vCPUs (Intel Xeon), summing to 68 s.", "BoltzTraP2, band interpolation and Boltzmann transport (8 atoms, 8 bands, 327 irreducible k-points): 10 s on 4 vCPUs (Intel Xeon).", "BoltzTraP2, band interpolation and search for valleys (8 atoms, 8 bands, 327 irreducible k-points): 9 s on 4 vCPUs (Intel Xeon).", "Together these used 22 vCPU-minutes."]}}